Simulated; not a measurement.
{"material": "amorphous Si₅₅Mg₄₀Y₅ oxide", "family": "silicate glasses and oxynitrides", "design": {"base": "Si", "second": "Mg", "second_percent": 40, "third": "Y", "third_percent": 5, "fourth": null, "fourth_percent": 0, "nitrogen": 0}, "nominal_atomic_percent": {"Mg": 15.53, "O": 61.17, "Si": 21.36, "Y": 1.94}, "method": "One cell of this glass, which learned potentials quenched from the melt and DFT then relaxed. One cell's values scatter about the glass's. Springs kept the hot anions from pairing. So fast a quench leaves more disorder than a real glass has, and the composition may really crystallise or unmix. VASP then calculated the cells in r²SCAN+rVV10 at one k-point, without spin. A cell counts as relaxed if no force is over 0.15 eV/Å. A learned potential proposes how the ions follow a strain or a field, and directions in which it slides are pinned. That can leave one cell's modulus a fifth too high. The moduli are Voigt's averages, an upper bound. Neighbours are counted within 1.32 times the cation's usual distance to its three nearest anions, and their means are over the cations. The mean bond length averages each kind of bond's median. The formation energy is from the elements' crystals and molecules, whose runs had their own cutoff and k-meshes, with no correction. The electrons' responses are plain r²SCAN's. The spectrum is of independent electrons on a finer mesh, with the empty bands raised by HSE06's shift. Tauc's line is fitted where α is 30,000 to 200,000 per cm, and no gap is given where it ends well below the cells' lowest transitions. The index is at 633 nm, from ε∞ in a finite field, with that spectrum's dispersion.", "check_against_measurements": {"summary": "Against measurements on dense films and bulk glasses of oxides and oxynitrides, this method's mean error, and its root-mean-square error in a change, were: density 1% low and 5% (45 cases); Young's modulus 18% low and 21% (29 cases); index 1% high and 3% (34 cases); dielectric constant κ 3% low and 37% (76 cases); Tauc gap 13% low and 23% (31 cases, and 1 with no value). Over amorphous materials of all sorts, they were 1% high and 2% for 50 bond lengths, and 1% high and 13% for 53 coordination numbers. No formation energy or thermal conductivity was compared.", "properties": {"density": {"bar": "met", "least_change_taken_as_resolved": "12%"}, "Young's modulus": {"bar": "missed, with an error in a change of 21% (23% among films), against a bar of 11% and 64% for predicting no change", "least_change_taken_as_resolved": "26%"}, "refractive index": {"bar": "missed, with an error in a change of 4.1% among films, against a bar of 3.5% and 19% for predicting no change", "least_change_taken_as_resolved": "7%"}, "dielectric constant κ": {"bar": "missed, with an error in a change of 37% (45% among films), against a bar of 15% and 90% for predicting no change", "least_change_taken_as_resolved": "45%"}, "Tauc gap": {"bar": "missed, with an error in a change of 23%, against a bar of 9% and 39% for predicting no change", "least_change_taken_as_resolved": "26%"}, "mean bond length": {"bar": "missed, with an error in a change of 2.7% among films, against a bar of 2% and 22% for predicting no change", "least_change_taken_as_resolved": "4%"}, "mean coordination number": {"bar": "missed, with an error in a change of 13% (15% among films), against a bar of 10% and 69% for predicting no change", "least_change_taken_as_resolved": "17%"}}}, "atoms_in_the_cell": {"Mg": 16, "O": 63, "Si": 22, "Y": 2}, "density_g_per_cm3": 2.924, "youngs_modulus_gpa": 89.494, "mean_coordination": 4.475, "mean_bond_length_angstrom": 1.86, "formation_energy_ev_per_atom": -3.026, "bulk_modulus_gpa": 63.4, "shear_modulus_gpa": 35.381, "failures": [], "structure_from_the_learned_potential": {"cubic_cell_side_angstrom": 10.776, "positions_angstrom": {"Mg": [[5.282, 1.134, 6.397], [6.084, 10.131, 9.125], [7.686, 3.571, 6.785], [1.637, 9.373, 6.096], [0.051, 2.737, 8.047], [6.444, 7.789, 6.923], [1.676, 2.521, 0.358], [7.352, 0.528, 1.629], [5.761, 6.832, 1.929], [7.143, 8.962, 3.974], [4.596, 4.378, 1.104], [9.774, 8.554, 6.857], [2.375, 5.532, 2.62], [7.856, 2.289, 9.776], [2.482, 1.399, 6.984], [1.893, 8.634, 2.995]], "O": [[3.306, 9.596, 1.737], [3.775, 10.55, 6.402], [4.863, 2.768, 0.014], [7.684, 2.757, 3.572], [4.394, 4.508, 8.374], [10.647, 6.042, 9.19], [3.784, 8.449, 10.367], [8.848, 4.442, 1.939], [2.866, 0.992, 0.588], [7.622, 2.37, 0.994], [4.759, 6.099, 0.119], [2.956, 8.715, 4.728], [1.243, 3.863, 9.692], [5.383, 6.238, 6.506], [8.065, 6.208, 8.939], [7.6, 0.189, 3.606], [3.537, 6.834, 8.394], [4.198, 1.918, 7.902], [10.144, 10.717, 9.688], [9.122, 4.041, 10.13], [0.49, 10.221, 3.198], [10.633, 2.525, 1.012], [4.237, 5.89, 2.896], [8.961, 1.709, 8.169], [4.52, 10.631, 3.922], [7.522, 0.084, 10.318], [0.241, 8.148, 5.438], [6.496, 8.222, 8.926], [1.457, 3.129, 6.618], [5.63, 3.193, 6.295], [0.128, 5.252, 0.873], [0.711, 5.62, 5.9], [7.525, 4.881, 5.332], [6.644, 0.361, 7.583], [8.885, 10.161, 6.67], [2.697, 3.679, 1.779], [4.156, 2.893, 3.917], [7.949, 1.715, 5.838], [8.207, 7.418, 6.089], [3.22, 5.132, 6.125], [1.741, 1.69, 3.287], [8.843, 8.527, 10.014], [7.198, 6.814, 3.63], [5.311, 0.637, 1.612], [6.673, 3.186, 8.564], [1.72, 9.855, 10.137], [6.234, 4.43, 2.227], [0.666, 9.314, 7.799], [8.965, 8.684, 3.195], [1.872, 4.151, 4.14], [9.205, 10.391, 1.297], [9.621, 6.165, 4.226], [7.403, 7.008, 0.65], [1.241, 0.447, 5.553], [1.218, 6.799, 3.438], [5.837, 8.91, 2.363], [0.105, 8.318, 1.582], [1.242, 1.12, 8.468], [4.521, 10.739, 10.109], [9.415, 4.273, 7.577], [9.949, 1.48, 4.122], [5.703, 8.944, 5.475], [2.204, 6.304, 10.611]], "Si": [[10.074, 9.467, 2.351], [0.775, 10.43, 8.944], [0.316, 6.71, 4.771], [3.166, 9.911, 0.028], [0.658, 0.828, 4.13], [3.655, 6.887, 10.046], [8.941, 10.079, 10.464], [2.713, 2.978, 3.285], [9.293, 5.16, 8.878], [8.099, 6.301, 4.911], [0.975, 5.366, 10.181], [8.332, 1.45, 4.27], [4.75, 10.079, 2.432], [8.192, 0.694, 7.17], [9.921, 3.891, 0.811], [7.579, 7.459, 9.878], [4.242, 9.587, 5.176], [5.194, 3.183, 7.916], [4.14, 5.733, 7.362], [4.437, 1.315, 0.336], [7.502, 3.482, 2.145], [1.787, 4.428, 5.774]], "Y": [[9.218, 6.781, 2.033], [5.339, 4.724, 4.521]]}}, "structure_relaxed_by_dft": {"cubic_cell_side_angstrom": 10.758, "positions_angstrom": {"Mg": [[5.269, 1.137, 6.388], [6.061, 10.113, 9.107], [7.66, 3.573, 6.772], [1.634, 9.355, 6.096], [0.049, 2.726, 8.031], [6.439, 7.778, 6.918], [1.678, 2.512, 0.316], [7.334, 0.52, 1.628], [5.76, 6.825, 1.926], [7.143, 8.945, 3.971], [4.595, 4.386, 1.095], [9.762, 8.534, 6.857], [2.363, 5.52, 2.592], [7.841, 2.283, 9.765], [2.471, 1.391, 6.988], [1.884, 8.616, 2.985]], "O": [[3.299, 9.585, 1.752], [3.767, 10.519, 6.412], [4.852, 2.779, 0.004], [7.661, 2.759, 3.573], [4.379, 4.509, 8.37], [10.622, 6.047, 9.164], [3.788, 8.449, 10.366], [8.846, 4.429, 1.94], [2.858, 0.988, 0.599], [7.611, 2.362, 0.993], [4.776, 6.096, 0.097], [2.947, 8.69, 4.722], [1.244, 3.868, 9.656], [5.383, 6.228, 6.497], [8.04, 6.19, 8.923], [7.593, 0.186, 3.606], [3.53, 6.845, 8.37], [4.185, 1.908, 7.902], [10.123, 10.7, 9.687], [9.113, 4.037, 10.114], [0.488, 10.204, 3.199], [10.633, 2.511, 1.006], [4.224, 5.879, 2.866], [8.954, 1.697, 8.174], [4.508, 10.616, 3.932], [7.493, 0.078, 10.307], [0.236, 8.136, 5.43], [6.463, 8.201, 8.92], [1.451, 3.113, 6.601], [5.615, 3.191, 6.298], [0.135, 5.247, 0.861], [0.707, 5.607, 5.887], [7.509, 4.869, 5.322], [6.637, 0.359, 7.571], [8.88, 10.144, 6.636], [2.69, 3.669, 1.756], [4.166, 2.888, 3.888], [7.949, 1.723, 5.838], [8.199, 7.403, 6.088], [3.215, 5.122, 6.114], [1.748, 1.679, 3.28], [8.819, 8.508, 9.988], [7.176, 6.81, 3.63], [5.297, 0.648, 1.619], [6.664, 3.192, 8.562], [1.713, 9.831, 10.136], [6.23, 4.442, 2.212], [0.66, 9.299, 7.793], [8.957, 8.659, 3.198], [1.879, 4.14, 4.123], [9.176, 10.367, 1.302], [9.601, 6.15, 4.211], [7.397, 6.992, 0.66], [1.244, 0.444, 5.553], [1.214, 6.781, 3.425], [5.843, 8.912, 2.355], [0.11, 8.303, 1.57], [1.243, 1.126, 8.481], [4.515, 10.733, 10.096], [9.398, 4.255, 7.559], [9.939, 1.496, 4.116], [5.698, 8.915, 5.464], [2.212, 6.302, 10.586]], "Si": [[10.059, 9.448, 2.35], [0.771, 10.412, 8.945], [0.311, 6.699, 4.759], [3.157, 9.91, 0.043], [0.66, 0.828, 4.127], [3.663, 6.893, 10.024], [8.916, 10.057, 10.45], [2.715, 2.967, 3.263], [9.275, 5.149, 8.857], [8.084, 6.289, 4.903], [0.978, 5.374, 10.15], [8.32, 1.455, 4.269], [4.742, 10.07, 2.438], [8.188, 0.69, 7.16], [9.915, 3.878, 0.81], [7.553, 7.438, 9.864], [4.234, 9.559, 5.18], [5.18, 3.176, 7.923], [4.131, 5.727, 7.348], [4.43, 1.324, 0.336], [7.491, 3.48, 2.143], [1.782, 4.415, 5.756]], "Y": [[9.213, 6.762, 2.019], [5.329, 4.731, 4.5]]}}, "run_times": ["melt and quench on the learned potential PET-MAD-S 1.6 (with VASP's single points, to correct its pressure), 6 runs (98 to 103 atoms): 3,385 to 6,738 s each on 4 vCPUs (AMD EPYC, Intel Xeon).", "r²SCAN+rVV10 relaxation in VASP, 6 runs (98 to 103 atoms): 188 to 518 s each on 16 vCPUs (AMD EPYC, Intel Xeon).", "r²SCAN response to a field in VASP, 4 runs (98 to 100 atoms): 1,047 to 1,472 s each on 16 vCPUs (AMD EPYC).", "r²SCAN+rVV10 force constants in VASP, 4 runs (98 to 100 atoms): 574 to 809 s each on 16 vCPUs (AMD EPYC).", "r²SCAN+rVV10 elastic constants in VASP, 6 runs (98 to 103 atoms): 728 to 1,226 s each on 16 vCPUs (AMD EPYC).", "HSE06 levels in VASP, 4 runs (98 to 100 atoms): 98 to 174 s each on 16 vCPUs (AMD EPYC, Intel Xeon).", "r²SCAN optical spectrum in VASP, 4 runs (98 to 100 atoms): 308 to 767 s each on 16 vCPUs (AMD EPYC, Intel Xeon)."]}